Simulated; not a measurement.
{"formula": "Ag2BeSiS4", "space_group": "I-4", "property": "piezoelectric response", "method": {"name": "r²SCAN, from the Berry phases and stresses of strained cells, the Born charges and the vibrations at Γ, at 0 K", "program": "dft", "known_error": "In our tests of r²SCAN on three crystals like wurtzite, d₃₃ was 2 to 20% from the measured one, and a soft crystal's coefficients, or those whose electrons' and atoms' parts largely cancel, can be much further off."}, "notes": ["The coefficients are the independent ones of one domain, in Voigt's notation, with x along a and y in the plane of a and b. e is for a held strain, and d for a free crystal.", "The remaining notes are on the crystal's structure and ground state.", "r²SCAN puts Cu's and Ag's filled d levels too high, so such a compound's gap is typically 0.6 to 1.1 eV too narrow, and can close."], "structure": {"cell": {"a": 5.63, "c": 9.645}, "sites": [["Ag", "2a", 0, 0, 0], ["Ag", "2c", 0, 0.5, 0.25], ["Be", "2b", 0, 0, 0.5], ["Si", "2d", 0, 0.5, 0.75], ["S", "8g", 0.1858, 0.25, 0.6232]], "relaxed_in": "r²SCAN", "starting_structure": "a calculated one from the Alexandria database"}, "values": {"largest_longitudinal_e_C_per_m2": 0.27, "largest_longitudinal_d_pC_per_N": 5.5, "largest_shear_d_pC_per_N": 13.3, "size_of_hydrostatic_d_pC_per_N": 0.0, "largest_longitudinal_g_mV_m_per_N": 70.6, "largest_thickness_coupling_k2_percent": 0.8, "largest_shear_thickness_coupling_k2_percent": 5.3, "largest_clamped_film_e31f_C_per_m2": 0.36, "largest_harvesting_figure_GPa": 1.8, "e_C_per_m2": {"e14": 0.32, "e15": -0.01, "e31": 0.03, "e36": 0.07}, "d_pC_per_N": {"d14": 13.3, "d15": -0.3, "d31": 0.6, "d36": 1.8}, "elastic_constants_GPa": {"C11": 105, "C12": 64.1, "C13": 63.0, "C33": 86.7, "C44": 24.2, "C66": 37.7, "C16": 0.4}}, "ground_state": {"method": "r²SCAN", "program": "dft", "energy_above_hull_meV_per_atom": 0, "magnetic_order": "none"}, "notes_on_the_results": {"notes": ["The longitudinal e is largest in size along (x, y, z) = (0.58, 0.58, 0.58), at +0.27 C/m². Of that, −0.63 comes from the electrons with the atoms held, and +0.90 from the atoms' shifts.", "A plate's most nearly longitudinal thickness vibration has a coupling k² of up to 0.8%, with the plate's normal along (x, y, z) = (0.56, 0.56, 0.62). Along it, the static permittivity with the cell held is 8.4, and the stiffness against stretching is 112 GPa. A shear thickness vibration's k² is up to 5.3%, with the normal along (x, y, z) = (0.71, 0.71, 0.00).", "In a film that its substrate holds in the plane, the transverse coefficient e₃₁,f, which is the charge on its faces for a stretch in the plane, is up to 0.36 C/m² in size, with the film's normal along (x, y, z) = (0.63, 0.48, 0.61). The harvesting figure e₃₁,f²/ε is up to 1.8 GPa, with the normal along (x, y, z) = (0.62, 0.49, 0.61), where the film's relative permittivity is 8.5.", "In size, the largest longitudinal d is 5.5 pC/N, along (x, y, z) = (0.58, 0.58, 0.58). The largest voltage coefficient g of a plate with electrodes on its faces, which is d over the free crystal's permittivity, both along its normal, is 70.6 mV m/N, along (x, y, z) = (0.57, 0.57, 0.59). The largest shear coefficient of any cut is 13.3 pC/N in size, with the field along a, and the shear in the plane normal to the field. The crystal isn't polar, so an equal pressure on all sides gives no polarisation."]}, "run_times": {"this_property": ["r²SCAN DFPT Γ-point phonons, permittivity and Born charges with their ground state (8 atoms, 5×5×5 k-mesh, 6×6×6 k-mesh for the field's response in a reduced basis): 98 s on 16 vCPUs (AMD EPYC).", "r²SCAN single point with Berry-phase polarisation, 5 runs (8 atoms, 5×5×5 k-mesh): 16 to 36 s each on 4 vCPUs, summing to 2.3 min.", "Together these used 35 vCPU-minutes."]}}